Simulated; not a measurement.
{"formula": "CrSb2S4Br", "space_group": "C2/m", "property": "refractive index and optical absorption", "method": {"name": "r²SCAN+rVV10 by independent particles, moved to HSE06's gap, without excitons, local fields, phonons or spin–orbit coupling", "program": "dft", "known_error": "We have no test on magnets, and in our tests on 54 other crystals with direct gaps over 1.2 eV, it missed the refractive index measured below the gap by 3% on average."}, "notes": ["In a magnet one shift for all transitions is crude, and those within an ion's own shell, which colour many such crystals, are missing. Local fields would lower the index and the absorption most for light polarised perpendicular to its layers. In our tests on four layered semiconductors, that index less the one within the layers was 0.2 to 0.6 too high, so a large birefringence may be half the real one, and a small one many times too small or of the wrong sign. If p, d or f levels of Sb form a band edge, spin–orbit coupling mixes them, which can brighten a weak or forbidden transition, though not one that parity forbids, and can shrink the spread between polarisations.", "The onsets share the error of HSE06's gap. In our tests on 44 magnetic insulators of 3d metals, HSE06 missed the measured gap, mostly an edge of absorption, by 0.7 eV on average, and was usually too wide.", "The remaining notes are on the crystal's structure and ground state.", "Without a U, the gap in r²SCAN+rVV10 of a compound with moments on an open d shell can be several times too narrow.", "r²SCAN+rVV10 can choose the wrong magnetic order, or give one to a crystal that really has none."], "caution": "Some of these results are doubtful; see the notes after them.", "values": {"refractive_index_at_long_wavelengths": 3.11, "electronic_permittivity": 9.66, "refractive_index_at_589_nm": 3.8, "refractive_index_at_589_nm_by_polarisation": {"at 18° from c": 3.48, "at 45° from a": 3.75, "along b": 4.16}, "birefringence_at_long_wavelengths": 0.388, "birefringence_at_589_nm": 0.681, "abbe_number": null, "onset_of_direct_absorption_at_1_per_μm_eV": 2.03, "onset_above_band_gap_eV": 0.37, "onset_of_direct_absorption_at_10_per_μm_eV": 2.36, "direct_absorption_at_589_nm_per_μm": 3.4, "efficiency_of_an_ideal_solar_cell_0.5_μm_thick_by_direct_absorption_percent": 20.9}, "structure": {"cell": {"a": 11.956, "b": 3.682, "c": 9.335, "beta": 117.24}, "sites": [["Cr", "2a", 0, 0, 0], ["Sb", "4i", 0.2103, 0, 0.7592], ["S", "4i", 0.1587, 0, 0.2813], ["S", "4i", 0.3885, 0, 0.0502], ["Br", "2d", 0, 0.5, 0.5]], "relaxed_in": "r²SCAN+rVV10", "starting_structure": "a calculated one, made by putting other elements into a structure from the Materials Project or the Crystallography Open Database and relaxing it with the learned potential PET-OMat"}, "ground_state": {"method": "r²SCAN+rVV10", "program": "dft", "energy_above_hull_meV_per_atom": 30, "magnetic_order": "antiferromagnetic"}, "notes_on_the_results": {"notes": ["Every transition is moved up by 0.50 eV, which makes the least direct gap 1.66 eV, as in HSE06. That is also its band gap.", "The transition across r²SCAN+rVV10's least direct gap is weak: its Kane energy 2|p|²/m is 0.20 eV, as a mean over polarisations. The first transition at that point whose mean Kane energy is 1 eV or more lies 0.43 eV higher.", "Direct absorption that is under 1 per μm, but can still matter in a thick piece, begins at the least direct gap of 1.66 eV.", "Some polarisation reaches 1 per μm at 2.00 eV, and at 2.09 eV all of them do, a spread of 0.09 eV. The first polarisation lies at 8° from a and the last nearly perpendicular to the ab plane, 75° apart.", "Up to 9 eV, the mean ε₂, smoothed by 0.1 eV, has a peak of 14 at 4.0 eV.", "Light of 589 nm lies above the direct gap, so the index there is the real part of a complex one, which we haven't tested and which can change fast with the wavelength. The mean index rises by 0.3962 from 656 to 486 nm, for an Abbe number of 7.1, which doesn't count, since the crystal absorbs at or near those wavelengths.", "Sunlight (AM1.5G) offers 23.6 mA/cm² above the band gap of 1.66 eV, of which a film 500 nm thick on a mirror, with no reflection at its front, absorbs 16.7. With only the radiative loss of a perfect absorber with that gap, a film's efficiency would be 20.9%."]}, "run_times": {"this_property": ["HSE06 single point with band energies (16 atoms, 24 k-points, bands at 4 k-points, spin-polarised): 51 s on 16 vCPUs (Intel Xeon).", "PBEsol+U single point (16 atoms, 10 k-points, spin-polarised): 11 s on 4 vCPUs (Intel Xeon).", "HSE06 single point (16 atoms, 24 k-points, spin-polarised): 41 s on 16 vCPUs (Intel Xeon).", "r²SCAN+rVV10 single point with independent-particle optics (16 atoms, 120 k-points, 60-point k-mesh for the optics, 154 bands, k·p interpolation between the k-points, spin-polarised): 2.9 min on 16 vCPUs (Intel Xeon).", "r²SCAN+rVV10 single point with independent-particle optics (16 atoms, 120 k-points, 1 k-point for the optics, 34 empty bands, spin-polarised): 45 s on 16 vCPUs (Intel Xeon).", "Together these used 83 vCPU-minutes."]}}